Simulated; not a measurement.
{"step": "CuO(acac)* → Cu(acac)* + O*", "abbreviations": {"acac": "acetylacetonate, C5H7O2"}, "face": "Cu(111)", "about": "Part of a network of reactions for the thermal atomic layer deposition of Cu on itself. The slab was cut from the crystal at rev-vdW-DF2's lattice (a = 3.608 Å), and is 6.2 Å thick, with its lowest 50% of atoms held. In rev-vdW-DF2's tests of this slab with Cl, CO and an adatom, a finer k-mesh than the energies' moved an energy of adsorption by up to 0.02 eV (1.4%), a wider cell (where the site was the same) by 0.03 eV (2.2%), and more held layers by 0.04 eV (3.0%), where the percentages are of those energies' mean size.", "method": "Plane-wave PAW DFT in our DFT code. rev-vdW-DF2 made the structures and vibrations, from starts that learned potentials proposed, and r²SCAN+rVV10, optB88-vdW and RPBE are single points on those structures. optB88-vdW is close kin to rev-vdW-DF2, so their agreement shows little, and RPBE has no dispersion, so it binds large fragments too weakly. A star marks what is adsorbed. Each fragment is alone in its cell on a clean face, where a film that grows is crowded and rough. Energies are electronic, with no zero-point energy unless they say so. The slab is Cu64, with its lowest 32 atoms held, in a cell of 0.90 nm² by 25 Å, with a dipole correction. Its k-mesh is 2×2 shifted for structures and 4×4 shifted for energies, which are extrapolated from a Gaussian smearing of 0.2 eV. Each energy had a search for lower electronic states. rev-vdW-DF2's also tested for a magnet, and the other methods have spin only where it found one. Wavenumbers are with the slab held still, so by the reduced mass the stretch of a bond to one of its atoms is too low, by up to about half where that atom is much the lighter. Reactants and products are each at their lowest found, and apart, from runs that aren't among those timed here. Atoms count as bonded within 1.22 times the sum of their covalent radii plus 0.1 Å, and hollows of different stacking aren't told apart.", "search": "The learned potential PET-MAD began 18 scans and 40 guesses with the bonds half made, and refined the lowest, which it also tried at 24 other places. Another learned potential climbed from 32 copies of the lowest tops. DFT tried 4 of the lowest paths, and a lower one may exist. Moves between sites and conformers are taken to be faster than the step. One calculator jumped between all these structures, which is the likely cause of any warning on its trajectory's energy.", "known_errors": ["Against 15 barriers of small molecules on Ru, Rh, Ir and NiAl, derived from measurements (three are those of functionals that match molecular beams, one of them RPBE), the mean absolute error was 0.41 eV (46% of the mean size) in rev-vdW-DF2, 0.50 (55%) in r²SCAN+rVV10, 0.35 (39%) in optB88-vdW and 0.16 (18%) in RPBE. On average rev-vdW-DF2 put the 7 from the gas 0.56 eV (77%) too low, the 5 splittings on the surface 0.29 eV (31%) too low and the 3 recombinations 0.28 eV (22%) too high. In rev-vdW-DF2, 29 differences between them of over 0.2 eV (0.87 on average) were 58% off, and 86% had the right sign. So rev-vdW-DF2 missed our pass mark (0.2 eV and 25%, with differences under 50% off and 85% right in sign). RPBE met it. Trends between faces are barely tested. No measured case had a halogen, a precursor or a large ligand, or was on Mo or a silicide.", "In all 26 whole reactions that were checked against tabulated enthalpies (of metal halides, carbonyls and RuO₄), all four methods put the way from the gaseous precursor to the film too far uphill, by a mean 1.6 to 1.9 eV a molecule (47% to 57% of the mean size). Their spread doesn't show this error, and how it's shared among the steps is unknown.", "A random 162 steps were searched again on PET-MAD alone, about three times as hard and from another seed. In rev-vdW-DF2 its top was over 0.1 eV lower (about 14% of a typical barrier) in 24, and that much higher in 11. Only 10 of the lower ones were converged saddles that lead to the products, and those were at most 0.5 eV lower.", "As a test of the program alone, VASP made r²SCAN+rVV10 single points on the same structures for 1099 steps of smaller fragments without spin. Its barriers differed from our DFT code's by a mean 0.004 eV (0.6% of their mean size), and by at most 0.03."], "outcome": "The top is a saddle that was converged on DFT's forces, with a negative curvature along its mode. DFT relaxations from its two sides gave the structures before and after it. Those could stop at 0.05 eV/Å, so either may be a shelf and no true minimum.", "top_above_the_reactants_eV": {"rev-vdW-DF2": 0.46, "r²SCAN+rVV10": 0.59, "optB88-vdW": 0.43, "RPBE": 0.12, "range": "0.47 eV, 118% of their mean size (0.16 eV without RPBE)"}, "reaction_energy_eV": {"rev-vdW-DF2": 0.19, "r²SCAN+rVV10": 0.27, "optB88-vdW": 0.21, "RPBE": -0.3, "range": "0.57 eV, 235% of their mean size (0.08 eV without RPBE)", "signs": "differ, but only by RPBE's"}, "rates": {"about": "By transition-state theory, at kT/h over the highest in free energy of the top and the two sides, with no tunnelling, diffusion or count of equivalent paths. Where two fragments meet, a constant is per site, and is to be multiplied by both coverages. The adsorbate's atoms vibrate harmonically on a rigid slab, with imaginary modes and those under 50 cm⁻¹ raised to that, which understates the entropy of what is loosely bound.", "°C": [200, 300, 400], "forward": {"rev-vdW-DF2_zero_point_change_to_the_top_eV": -0.01, "rev-vdW-DF2_prefactor_over_the_top_at_300_°C_per_s": "9.7e+12", "log10_rate_constant_per_s": {"rev-vdW-DF2": [8.2, 9.1, 9.7], "r²SCAN+rVV10": [6.8, 7.9, 8.7], "optB88-vdW": [8.5, 9.3, 9.9], "RPBE": [11.8, 12.1, 12.2], "range": [5.0, 4.2, 3.5], "range_without_RPBE": [1.7, 1.4, 1.2]}}, "backward": {"rev-vdW-DF2_zero_point_change_to_the_top_eV": -0.02, "rev-vdW-DF2_prefactor_over_the_top_at_300_°C_per_s": "4.1e+12", "log10_rate_constant_per_s": {"rev-vdW-DF2": [10.0, 10.5, 10.8], "r²SCAN+rVV10": [9.4, 10.0, 10.4], "optB88-vdW": [10.5, 10.9, 11.2], "RPBE": [8.4, 9.2, 9.7], "range": [2.1, 1.7, 1.5], "range_without_RPBE": [1.1, 0.9, 0.8]}}}, "in_rev-vdW-DF2": {"apart": {"CuO(acac)*": "Cu to 3 Cu; O to 1 Cu; O to 3 Cu", "Cu(acac)*": "Cu to 3 Cu; O to 1 Cu", "O*": "O to 3 Cu"}, "along_the_path": {"before": {"eV_against_the_top_on_the_structures_mesh": -0.41, "parting_Cu1–O16_Å": 1.87, "bonded": "Cu to 3 Cu; O to 3 Cu"}, "top": {"eV_against_the_top_on_the_structures_mesh": 0.0, "parting_Cu1–O16_Å": 2.77, "bonded": "Cu to 3 Cu; O to 3 Cu"}, "after": {"eV_against_the_top_on_the_structures_mesh": -0.07, "parting_Cu1–O16_Å": 3.39, "bonded": "Cu to 4 Cu; O to 3 Cu"}}, "at_the_top": {"bonds_to_the_slab_Å": {"Cu1–Cu(s)": [2.42, 2.45, 2.46], "O16–Cu(s)": [1.91, 1.91, 1.91]}, "own_bonds_Å": {"C2–C6": 1.51, "Cu1–O7": 1.94, "C6–O7": 1.29, "C6–C8": 1.41, "C8–C10": 1.41, "C10–C11": 1.51, "Cu1–O15": 1.97, "C10–O15": 1.28}, "bader_charge_e": -1.0, "bader_charges_e": {"Cu1": 0.6, "C2": 0.01, "C6": 0.74, "O7": -1.12, "C8": -0.07, "C10": 0.77, "C11": 0.01, "O15": -1.13, "O16": -0.95}, "work_function_eV": {"clean": 5.02, "with_it": 4.67}, "d_band_centre_of_the_bonded_atoms_when_clean_eV": -2.44, "largest_move_of_a_slab_atom_Å": 0.14, "wavenumbers_cm-1": "27 35 44 52 67 78 97 117 121 147 158 200 257 264 318 355 400 422 427 537 559 635 656 778 911 923 996 1003 1004 1011 1185 1236 1336 1340 1357 1408 1411 1420 1430 1493 1516 2910 2917 2986 2993 3043 3048 3104", "structure_Å": "Cu1 0.00 0.00 1.90; C2 -3.55 -1.21 3.73; H3 -3.98 -1.67 2.82; H4 -3.21 -2.03 4.37; H5 -4.34 -0.64 4.24; C6 -2.38 -0.36 3.33; O7 -1.42 -1.00 2.75; C8 -2.41 1.02 3.60; H9 -3.31 1.40 4.08; C10 -1.38 1.97 3.36; C11 -1.60 3.40 3.77; H12 -0.75 3.75 4.37; H13 -1.63 4.02 2.86; H14 -2.54 3.55 4.32; O15 -0.25 1.73 2.81; O16 2.68 0.00 1.21; Cu(s) 0.15 -1.51 -0.04; Cu(s) -1.15 0.77 -0.09; Cu(s) 1.40 0.79 0.05; Cu(s) 2.71 -1.55 0.11; Cu(s) 4.04 0.78 0.11"}}, "doubts": ["Some of these results are doubtful; see the notes after them."], "notes_on_the_results": {"doubts": ["On a rigid slab the saddle has no imaginary mode, so its lowest one is left out of the rates."]}, "run_times": ["a search for a fragment's poses with the learned potential PET-MAD (80 atoms): 1,249 s on 16 vCPUs (Intel Xeon).", "a search for a step's saddles with the learned potential PET-MAD (80 atoms): 1,493 s on 16 vCPUs (Intel Xeon).", "rev-vdW-DF2 search for a saddle and its ends in our DFT code, with the learned potential PET-MAD choosing the steps, 2 runs (80 atoms): 949 to 1,058 s each on 16 vCPUs (AMD EPYC, Intel Xeon).", "rev-vdW-DF2 relaxation of a slab in our DFT code (64 atoms): 33 s on 16 vCPUs (AMD EPYC).", "rev-vdW-DF2 single point on a slab in our DFT code, with a search for lower electronic states, 3 runs (64 to 80 atoms): 22 to 346 s each on 16 vCPUs (AMD EPYC).", "r²SCAN+rVV10 single point on a slab in our DFT code, with a search for lower electronic states, 2 runs (64 to 80 atoms): 210 to 293 s each on 16 vCPUs (AMD EPYC).", "optB88-vdW single point on a slab in our DFT code, with a search for lower electronic states, 2 runs (64 to 80 atoms): 73 to 186 s each on 16 vCPUs (Intel Xeon).", "RPBE single point on a slab in our DFT code, with a search for lower electronic states, 2 runs (64 to 80 atoms): 50 to 93 s each on 16 vCPUs (AMD EPYC, Intel Xeon).", "searches for saddles and their ends with a learned potential, and not DFT (80 atoms): 20 s on one shared H100.", "rev-vdW-DF2 force constants of an adsorbate by finite differences in our DFT code, 3 runs (80 atoms): 410 to 1,573 s each on 16 vCPUs (AMD EPYC, Intel Xeon)."]}